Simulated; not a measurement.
{"material": "amorphous Ca₀.₈Sc₀.₂O₁.₁ on GaN", "family": "amorphous insulators on GaN and silicon carbide", "design": {"channel": "GaN", "host": "Ca", "guest": "Sc", "share": 0.2, "nitrogen": 0}, "what": "one periodic stack of amorphous Ca₀.₈Sc₀.₂O₁.₁ and GaN(0001), with two interfaces", "formula": "Ca48Ga120Sc12H18N120O75", "method": "Quenched from the melt with the learned potential PET-MAD, and partly relaxed in r²SCAN with the channel's inner planes held. The barriers use this stack's line-up, HSE06 edges for the channel, and dielectric-dependent PBE0 edges for the vibrating glass. The channel is two mirrored halves, whose backs are capped with hydrogen and face each other across a gap.", "check_against_measurements": {"summary": "Barriers for holes were compared with 18 photoemission values from three groups, mostly of simple oxides on GaN. A change of insulator within one group's values was 0.63 eV off, against 1.03 eV for predicting no change, but among the metal oxides alone it was hardly better than predicting no change. Barriers for electrons failed the same check (1.6 eV off, no better than no change), and oxynitrides, the interface's own dipole and the other properties are unchecked.", "properties": {"barrier for holes": {"bar": "missed, with an error in a change of 0.63 eV, where 0.5 was allowed and predicting no change gives 1.03", "least_change_taken_as_resolved": "0.65 eV"}}, "failed": {"barrier for electrons": "an error in a change of 1.63 eV, against a bar of 0.50 and 1.60 for predicting no change"}}, "known_limit": "Against 12 measured cases on GaN and SiC, ten of this method's conduction edges were within about 0.8 eV, as often high as low. MgO's was about 3 eV too low, and that of an oxide of Al and Ti 1.5 eV too high. So a change in the barrier for electrons between insulators was no better than predicting none.", "caveats": ["By our own rule, a cell is partly crystallised if its cations' strongest Bragg peak is over half a perfect crystal's. Glassy ones have 0.15 to 0.4 of it, and some lie between.", "The hybrid's gaps of these glasses can miss those of real films by about 2 eV either way. Silica's is 9.9 eV against a measured 8.9 (Afanas'ev and Stesmans, 2000), and MgO's barriers on GaN are 2.3 eV for holes and 0.1 for electrons, against a measured 1.2 and 2.8 (Supardan and colleagues, 2019)."], "quench_ps": 13.8, "partly_crystallised": false, "strongest_bragg_peak_of_the_cations": 0.227, "barriers_ev": {"electrons": 0.379, "holes": 1.561}, "r2scan_gap_at_one_k_point_ev": 1.798, "largest_force_left_ev_angstrom": 0.096, "structure_from_learned_potential": {"lattice_angstrom": [[9.567, 5.524, 0.0], [-9.567, 5.524, 0.0], [0.0, 0.0, 58.529]], "sites_fractional": [["Ga", 0.0024, 0.4997, 0.4792], ["Ga", 0.1701, 0.8337, 0.4792], ["Ga", 0.0036, 0.0035, 0.4792], ["Ga", 0.171, 0.3357, 0.4799], ["Ga", 0.3384, 0.6671, 0.4782], ["Ga", 0.3353, 0.167, 0.4805], ["Ga", 0.5056, 0.5004, 0.4792], ["Ga", 0.671, 0.834, 0.4794], ["Ga", 0.5034, 0.0001, 0.4794], ["Ga", 0.6669, 0.3297, 0.4792], ["Ga", 0.8372, 0.6678, 0.4798], ["Ga", 0.8358, 0.1671, 0.4797], ["N", 0.1699, 0.6663, 0.4683], ["N", 0.3371, 0.0012, 0.4686], ["N", 0.1705, 0.1693, 0.4686], ["N", 0.3378, 0.5, 0.4682], ["N", 0.5044, 0.8346, 0.4682], ["N", 0.5021, 0.3324, 0.4685], ["N", 0.6707, 0.6678, 0.4684], ["N", 0.8357, 0.0011, 0.4683], ["N", 0.6694, 0.1656, 0.4682], ["N", 0.834, 0.4987, 0.4687], ["N", 0.0032, 0.8353, 0.4686], ["N", 0.0028, 0.3326, 0.4686], ["Ga", 0.167, 0.6667, 0.435], ["Ga", 0.334, 0.0005, 0.4353], ["Ga", 0.1674, 0.1672, 0.4353], ["Ga", 0.3337, 0.4995, 0.435], ["Ga", 0.5009, 0.8339, 0.435], ["Ga", 0.5, 0.3328, 0.4352], ["Ga", 0.6673, 0.6669, 0.4351], ["Ga", 0.8336, 0.0003, 0.4351], ["Ga", 0.6671, 0.1665, 0.435], ["Ga", 0.8332, 0.4998, 0.4353], ["Ga", 0.0003, 0.8336, 0.4352], ["Ga", 0.0004, 0.333, 0.4353], ["N", 0.0, 0.5, 0.4241], ["N", 0.1667, 0.8333, 0.4241], ["N", 0.0, 0.0, 0.4241], ["N", 0.1667, 0.3333, 0.4241], ["N", 0.3333, 0.6667, 0.4241], ["N", 0.3333, 0.1667, 0.4241], ["N", 0.5, 0.5, 0.4241], ["N", 0.6667, 0.8333, 0.4241], ["N", 0.5, 0.0, 0.4241], ["N", 0.6667, 0.3333, 0.4241], ["N", 0.8333, 0.6667, 0.4241], ["N", 0.8333, 0.1667, 0.4241], ["Ga", 0.0, 0.5, 0.3906], ["Ga", 0.1667, 0.8333, 0.3906], ["Ga", 0.0, 0.0, 0.3906], ["Ga", 0.1667, 0.3333, 0.3906], ["Ga", 0.3333, 0.6667, 0.3906], ["Ga", 0.3333, 0.1667, 0.3906], ["Ga", 0.5, 0.5, 0.3906], ["Ga", 0.6667, 0.8333, 0.3906], ["Ga", 0.5, 0.0, 0.3906], ["Ga", 0.6667, 0.3333, 0.3906], ["Ga", 0.8333, 0.6667, 0.3906], ["Ga", 0.8333, 0.1667, 0.3906], ["N", 0.1667, 0.6667, 0.3797], ["N", 0.3333, 1.0, 0.3797], ["N", 0.1667, 0.1667, 0.3797], ["N", 0.3333, 0.5, 0.3797], ["N", 0.5, 0.8333, 0.3797], ["N", 0.5, 0.3333, 0.3797], ["N", 0.6667, 0.6667, 0.3797], ["N", 0.8333, 1.0, 0.3797], ["N", 0.6667, 0.1667, 0.3797], ["N", 0.8333, 0.5, 0.3797], ["N", 0.0, 0.8333, 0.3797], ["N", 1.0, 0.3333, 0.3797], ["Ga", 0.1667, 0.6667, 0.3463], ["Ga", 0.3333, 1.0, 0.3463], ["Ga", 0.1667, 0.1667, 0.3463], ["Ga", 0.3333, 0.5, 0.3463], ["Ga", 0.5, 0.8333, 0.3463], ["Ga", 0.5, 0.3333, 0.3463], ["Ga", 0.6667, 0.6667, 0.3463], ["Ga", 0.8333, 1.0, 0.3463], ["Ga", 0.6667, 0.1667, 0.3463], ["Ga", 0.8333, 0.5, 0.3463], ["Ga", 0.0, 0.8333, 0.3463], ["Ga", 1.0, 0.3333, 0.3463], ["N", 0.0, 0.5, 0.3353], ["N", 0.1667, 0.8333, 0.3353], ["N", 0.0, 0.0, 0.3353], ["N", 0.1667, 0.3333, 0.3353], ["N", 0.3333, 0.6667, 0.3353], ["N", 0.3333, 0.1667, 0.3353], ["N", 0.5, 0.5, 0.3353], ["N", 0.6667, 0.8333, 0.3353], ["N", 0.5, 0.0, 0.3353], ["N", 0.6667, 0.3333, 0.3353], ["N", 0.8333, 0.6667, 0.3353], ["N", 0.8333, 0.1667, 0.3353], ["Ga", 0.0, 0.5, 0.3019], ["Ga", 0.1667, 0.8333, 0.3019], ["Ga", 0.0, 0.0, 0.3019], ["Ga", 0.1667, 0.3333, 0.3019], ["Ga", 0.3333, 0.6667, 0.3019], ["Ga", 0.3333, 0.1667, 0.3019], ["Ga", 0.5, 0.5, 0.3019], ["Ga", 0.6667, 0.8333, 0.3019], ["Ga", 0.5, 0.0, 0.3019], ["Ga", 0.6667, 0.3333, 0.3019], ["Ga", 0.8333, 0.6667, 0.3019], ["Ga", 0.8333, 0.1667, 0.3019], ["N", 0.1667, 0.6667, 0.2909], ["N", 0.3333, 1.0, 0.2909], ["N", 0.1667, 0.1667, 0.2909], ["N", 0.3333, 0.5, 0.2909], ["N", 0.5, 0.8333, 0.2909], ["N", 0.5, 0.3333, 0.2909], ["N", 0.6667, 0.6667, 0.2909], ["N", 0.8333, 1.0, 0.2909], ["N", 0.6667, 0.1667, 0.2909], ["N", 0.8333, 0.5, 0.2909], ["N", 0.0, 0.8333, 0.2909], ["N", 1.0, 0.3333, 0.2909], ["H", 0.3333, 1.0, 0.2735], ["H", 0.1667, 0.1667, 0.2735], ["H", 0.3333, 0.5, 0.2735], ["H", 0.5, 0.8333, 0.2735], ["H", 0.6667, 0.6667, 0.2735], ["H", 0.6667, 0.1667, 0.2735], ["H", 0.8333, 0.5, 0.2735], ["H", 0.0, 0.8333, 0.2735], ["H", 1.0, 0.3333, 0.2735], ["Ga", 0.9987, 0.493, 0.006], ["Ga", 0.1664, 0.8306, 0.9974], ["Ga", 0.006, 0.0044, 0.9991], ["Ga", 0.169, 0.3379, 0.9989], ["Ga", 0.3364, 0.6629, 0.006], ["Ga", 0.3391, 0.1673, 0.9987], ["Ga", 0.5052, 0.5004, 0.998], ["Ga", 0.6727, 0.8303, 0.9989], ["Ga", 0.4955, 0.9913, 0.9977], ["Ga", 0.6681, 0.3307, 0.9989], ["Ga", 0.8355, 0.6626, 0.9995], ["Ga", 0.8333, 0.161, 0.0004], ["N", 0.1672, 0.6636, 0.0107], ["N", 0.3322, 0.9932, 0.0101], ["N", 0.1723, 0.1722, 0.0102], ["N", 0.3371, 0.4977, 0.0115], ["N", 0.503, 0.8308, 0.0107], ["N", 0.505, 0.3348, 0.0106], ["N", 0.6696, 0.6635, 0.0109], ["N", 0.8366, 0.9975, 0.0113], ["N", 0.6626, 0.1595, 0.0101], ["N", 0.8338, 0.4956, 0.0117], ["N", 0.004, 0.8337, 0.0101], ["N", 0.9992, 0.3278, 0.0121], ["Ga", 0.1668, 0.6686, 0.0453], ["Ga", 0.3335, 0.9995, 0.0434], ["Ga", 0.1677, 0.1669, 0.0436], ["Ga", 0.3342, 0.4973, 0.0449], ["Ga", 0.5032, 0.8361, 0.0446], ["Ga", 0.5005, 0.3335, 0.0437], ["Ga", 0.6665, 0.6659, 0.0438], ["Ga", 0.8342, 0.9993, 0.0442], ["Ga", 0.6657, 0.1659, 0.0436], ["Ga", 0.8308, 0.4993, 0.045], ["Ga", 0.0007, 0.8339, 0.0435], ["Ga", 0.9999, 0.3305, 0.0453], ["N", 0.0, 0.5, 0.0553], ["N", 0.1667, 0.8333, 0.0553], ["N", 0.0, 0.0, 0.0553], ["N", 0.1667, 0.3333, 0.0553], ["N", 0.3333, 0.6667, 0.0553], ["N", 0.3333, 0.1667, 0.0553], ["N", 0.5, 0.5, 0.0553], ["N", 0.6667, 0.8333, 0.0553], ["N", 0.5, 0.0, 0.0553], ["N", 0.6667, 0.3333, 0.0553], ["N", 0.8333, 0.6667, 0.0553], ["N", 0.8333, 0.1667, 0.0553], ["Ga", 0.0, 0.5, 0.0887], ["Ga", 0.1667, 0.8333, 0.0887], ["Ga", 0.0, 0.0, 0.0887], ["Ga", 0.1667, 0.3333, 0.0887], ["Ga", 0.3333, 0.6667, 0.0887], ["Ga", 0.3333, 0.1667, 0.0887], ["Ga", 0.5, 0.5, 0.0887], ["Ga", 0.6667, 0.8333, 0.0887], ["Ga", 0.5, 0.0, 0.0887], ["Ga", 0.6667, 0.3333, 0.0887], ["Ga", 0.8333, 0.6667, 0.0887], ["Ga", 0.8333, 0.1667, 0.0887], ["N", 0.1667, 0.6667, 0.0997], ["N", 0.3333, 1.0, 0.0997], ["N", 0.1667, 0.1667, 0.0997], ["N", 0.3333, 0.5, 0.0997], ["N", 0.5, 0.8333, 0.0997], ["N", 0.5, 0.3333, 0.0997], ["N", 0.6667, 0.6667, 0.0997], ["N", 0.8333, 1.0, 0.0997], ["N", 0.6667, 0.1667, 0.0997], ["N", 0.8333, 0.5, 0.0997], ["N", 0.0, 0.8333, 0.0997], ["N", 1.0, 0.3333, 0.0997], ["Ga", 0.1667, 0.6667, 0.1331], ["Ga", 0.3333, 1.0, 0.1331], ["Ga", 0.1667, 0.1667, 0.1331], ["Ga", 0.3333, 0.5, 0.1331], ["Ga", 0.5, 0.8333, 0.1331], ["Ga", 0.5, 0.3333, 0.1331], ["Ga", 0.6667, 0.6667, 0.1331], ["Ga", 0.8333, 1.0, 0.1331], ["Ga", 0.6667, 0.1667, 0.1331], ["Ga", 0.8333, 0.5, 0.1331], ["Ga", 0.0, 0.8333, 0.1331], ["Ga", 1.0, 0.3333, 0.1331], ["N", 0.0, 0.5, 0.1441], ["N", 0.1667, 0.8333, 0.1441], ["N", 0.0, 0.0, 0.1441], ["N", 0.1667, 0.3333, 0.1441], ["N", 0.3333, 0.6667, 0.1441], ["N", 0.3333, 0.1667, 0.1441], ["N", 0.5, 0.5, 0.1441], ["N", 0.6667, 0.8333, 0.1441], ["N", 0.5, 0.0, 0.1441], ["N", 0.6667, 0.3333, 0.1441], ["N", 0.8333, 0.6667, 0.1441], ["N", 0.8333, 0.1667, 0.1441], ["Ga", 0.0, 0.5, 0.1775], ["Ga", 0.1667, 0.8333, 0.1775], ["Ga", 0.0, 0.0, 0.1775], ["Ga", 0.1667, 0.3333, 0.1775], ["Ga", 0.3333, 0.6667, 0.1775], ["Ga", 0.3333, 0.1667, 0.1775], ["Ga", 0.5, 0.5, 0.1775], ["Ga", 0.6667, 0.8333, 0.1775], ["Ga", 0.5, 0.0, 0.1775], ["Ga", 0.6667, 0.3333, 0.1775], ["Ga", 0.8333, 0.6667, 0.1775], ["Ga", 0.8333, 0.1667, 0.1775], ["N", 0.1667, 0.6667, 0.1884], ["N", 0.3333, 1.0, 0.1884], ["N", 0.1667, 0.1667, 0.1884], ["N", 0.3333, 0.5, 0.1884], ["N", 0.5, 0.8333, 0.1884], ["N", 0.5, 0.3333, 0.1884], ["N", 0.6667, 0.6667, 0.1884], ["N", 0.8333, 1.0, 0.1884], ["N", 0.6667, 0.1667, 0.1884], ["N", 0.8333, 0.5, 0.1884], ["N", 0.0, 0.8333, 0.1884], ["N", 1.0, 0.3333, 0.1884], ["H", 0.3333, 1.0, 0.2059], ["H", 0.1667, 0.1667, 0.2059], ["H", 0.3333, 0.5, 0.2059], ["H", 0.5, 0.8333, 0.2059], ["H", 0.6667, 0.6667, 0.2059], ["H", 0.6667, 0.1667, 0.2059], ["H", 0.8333, 0.5, 0.2059], ["H", 0.0, 0.8333, 0.2059], ["H", 1.0, 0.3333, 0.2059], ["O", 0.1593, 0.6787, 0.9194], ["Ca", 0.3248, 0.1258, 0.6678], ["Ca", 0.3381, 0.9971, 0.5321], ["O", 0.9982, 0.8288, 0.9246], ["O", 0.8115, 0.2998, 0.5556], ["O", 0.9932, 0.3318, 0.7477], ["O", 0.8384, 0.1666, 0.9694], ["O", 0.3892, 0.3317, 0.6525], ["Sc", 0.2003, 0.8289, 0.6265], ["O", 0.8531, 0.8596, 0.5517], ["O", 0.6947, 0.0738, 0.7726], ["Sc", 0.5116, 0.8275, 0.5298], ["Ca", 0.1464, 0.4092, 0.5999], ["O", 0.1532, 0.937, 0.685], ["Ca", 0.5746, 0.4374, 0.6301], ["O", 0.4057, 0.7046, 0.9305], ["O", 0.768, 0.4511, 0.6135], ["Ca", 0.2701, 0.7065, 0.5821], ["O", 0.0097, 0.7361, 0.645], ["Ca", 0.7255, 0.0219, 0.7338], ["Ca", 0.503, 0.3271, 0.5337], ["O", 0.1668, 0.6484, 0.7038], ["O", 0.3131, 0.0356, 0.8744], ["Ca", 0.5364, 0.9635, 0.5772], ["O", 0.141, 0.3302, 0.7041], ["Ca", 0.8585, 0.821, 0.9523], ["O", 0.1715, 0.8011, 0.9665], ["Ca", 0.9524, 0.1094, 0.6891], ["Ca", 0.518, 0.9395, 0.7933], ["Ca", 0.1949, 0.0293, 0.9454], ["O", 0.8906, 0.8964, 0.6232], ["Ca", 0.3298, 0.0801, 0.5855], ["Ca", 0.8262, 0.486, 0.5285], ["O", 0.4099, 0.5986, 0.677], ["O", 0.9397, 0.0136, 0.7256], ["Ca", 0.8979, 0.3063, 0.7809], ["Ca", 0.9138, 0.1212, 0.6285], ["Sc", 0.6729, 0.1553, 0.9554], ["O", 0.4935, 0.6666, 0.5498], ["O", 0.3587, 0.5963, 0.602], ["Sc", 0.6702, 0.1576, 0.5305], ["Ca", 0.1439, 0.8412, 0.897], ["O", 0.1742, 0.8305, 0.5105], ["O", 0.1703, 0.0011, 0.558], ["O", 0.0049, 0.499, 0.5105], ["Sc", 0.0133, 0.9179, 0.6544], ["O", 0.5112, 0.1437, 0.5584], ["O", 0.0812, 0.7012, 0.5994], ["Ca", 0.9925, 0.9876, 0.5798], ["O", 0.6928, 0.4967, 0.5576], ["Sc", 0.3555, 0.907, 0.8559], ["O", 0.4434, 0.2995, 0.6007], ["Ca", 0.9336, 0.4972, 0.5808], ["O", 0.3024, 0.8011, 0.6526], ["O", 0.8007, 0.1705, 0.704], ["Ca", 0.3251, 0.4815, 0.945], ["Ca", 0.9854, 0.4076, 0.7121], ["O", 0.6866, 0.8295, 0.9686], ["O", 0.8659, 0.422, 0.6769], ["Ca", 0.0132, 0.8491, 0.5296], ["O", 0.0745, 0.134, 0.656], ["O", 0.022, 0.4636, 0.806], ["O", 0.7314, 0.003, 0.5977], ["Ca", 0.0798, 0.6206, 0.6689], ["O", 0.0749, 0.1834, 0.6004], ["Ca", 0.6854, 0.6692, 0.5354], ["O", 0.362, 0.162, 0.9687], ["Ca", 0.1567, 0.6422, 0.8259], ["O", 0.6802, 0.0042, 0.5487], ["O", 0.5131, 0.5004, 0.5109], ["O", 0.3341, 0.1658, 0.5117], ["O", 0.8521, 0.6471, 0.9693], ["O", 0.8605, 0.8712, 0.6788], ["Sc", 0.6891, 0.8239, 0.6159], ["O", 0.9777, 0.1511, 0.5539], ["Ca", 0.5176, 0.3399, 0.9481], ["O", 0.1856, 0.3548, 0.5116], ["O", 0.5053, 0.0932, 0.6744], ["Ca", 0.1842, 0.6648, 0.5289], ["Ca", 0.3179, 0.689, 0.8936], ["Ca", 0.2437, 0.2155, 0.6241], ["Ca", 0.6203, 0.792, 0.6799], ["Ca", 0.3464, 0.8752, 0.6911], ["O", 0.3473, 0.37, 0.5519], ["O", 0.115, 0.5217, 0.5609], ["O", 0.2243, 0.2548, 0.9271], ["O", 0.3277, 0.9669, 0.9229], ["O", 0.3658, 0.834, 0.5512], ["O", 0.5236, 0.8387, 0.7118], ["Ca", 0.5254, 0.0852, 0.9013], ["Ca", 0.1757, 0.1777, 0.5345], ["O", 0.515, 0.9969, 0.5113], ["O", 0.6774, 0.8394, 0.5112], ["O", 0.1929, 0.7211, 0.8637], ["O", 0.2138, 0.0099, 0.6324], ["O", 0.3577, 0.67, 0.51], ["Ca", 0.3336, 0.2172, 0.897], ["Ca", 0.0109, 0.3409, 0.5329], ["Sc", 0.3074, 0.8145, 0.942], ["O", 0.0205, 0.0211, 0.9678], ["O", 0.0005, 0.0149, 0.5107], ["O", 0.6867, 0.3301, 0.9677], ["Ca", 0.2315, 0.3788, 0.6684], ["Ca", 0.6381, 0.3288, 0.5827], ["Ca", 0.366, 0.6443, 0.6403], ["O", 0.487, 0.4976, 0.9674], ["O", 0.5296, 0.2849, 0.912], ["Ca", 0.5308, 0.9993, 0.6393], ["O", 0.1543, 0.387, 0.9698], ["O", 0.9137, 0.3128, 0.6006], ["O", 0.5047, 0.9668, 0.9661], ["Ca", 0.9831, 0.6376, 0.9424], ["O", 0.8429, 0.6675, 0.5111], ["O", 0.8313, 0.1643, 0.5117], ["Ca", 0.9761, 0.8552, 0.7081], ["Ca", 0.3383, 0.6086, 0.7108], ["Ca", 0.4814, 0.5223, 0.5807], ["O", 0.1293, 0.4608, 0.6413], ["Sc", 0.3625, 0.5049, 0.5281], ["Ca", 0.8769, 0.6836, 0.6137], ["Sc", 0.7171, 0.2194, 0.6789], ["O", 0.4758, 0.8911, 0.8784], ["Sc", 0.8532, 0.1691, 0.5764], ["O", 0.6608, 0.3079, 0.511], ["O", 0.5919, 0.8351, 0.6428], ["Ca", 0.6085, 0.8768, 0.9392], ["Ca", 0.096, 0.2237, 0.7372], ["Ca", 0.8931, 0.3912, 0.6362], ["Sc", 0.8391, 0.9973, 0.5304], ["O", 0.6472, 0.6347, 0.6095], ["Ca", 0.0237, 0.2003, 0.9487], ["O", 0.6899, 0.0924, 0.9255], ["O", 0.3666, 0.8605, 0.821], ["O", 0.3842, 0.9267, 0.6052], ["O", 0.7635, 0.1653, 0.6494]]}, "structure_after_r2scan": {"lattice_angstrom": [[9.567, 5.524, 0.0], [-9.567, 5.524, 0.0], [0.0, 0.0, 58.529]], "sites_fractional": [["Ga", 0.0001, 0.5011, 0.4787], ["Ga", 0.1667, 0.8365, 0.4795], ["Ga", 0.9998, 0.0045, 0.4795], ["Ga", 0.1676, 0.3372, 0.4796], ["Ga", 0.336, 0.6693, 0.478], ["Ga", 0.3326, 0.1694, 0.4806], ["Ga", 0.5044, 0.5021, 0.479], ["Ga", 0.6674, 0.8353, 0.4798], ["Ga", 0.4995, 0.001, 0.4794], ["Ga", 0.6628, 0.3305, 0.4787], ["Ga", 0.8342, 0.6707, 0.48], ["Ga", 0.8334, 0.1683, 0.4791], ["N", 0.1679, 0.6694, 0.4684], ["N", 0.3341, 0.0033, 0.4688], ["N", 0.1672, 0.1701, 0.4688], ["N", 0.3362, 0.5018, 0.4684], ["N", 0.5023, 0.8365, 0.4683], ["N", 0.4987, 0.3337, 0.4683], ["N", 0.6683, 0.6702, 0.4685], ["N", 0.8325, 0.0016, 0.4684], ["N", 0.6664, 0.1664, 0.4682], ["N", 0.8311, 0.5009, 0.4688], ["N", 0.0004, 0.8372, 0.4687], ["N", 0.0002, 0.3341, 0.4683], ["Ga", 0.1669, 0.6674, 0.435], ["Ga", 0.3336, 0.0008, 0.4354], ["Ga", 0.167, 0.1671, 0.4354], ["Ga", 0.3337, 0.4998, 0.4351], ["Ga", 0.5009, 0.8343, 0.435], ["Ga", 0.4993, 0.333, 0.4351], ["Ga", 0.6671, 0.6674, 0.4352], ["Ga", 0.8332, 0.0, 0.4352], ["Ga", 0.6666, 0.1664, 0.435], ["Ga", 0.8328, 0.5004, 0.4353], ["Ga", 0.9999, 0.8339, 0.4353], ["Ga", 0.0002, 0.3331, 0.4351], ["N", 0.0, 0.5, 0.4241], ["N", 0.1667, 0.8333, 0.4241], ["N", 0.0, 0.0, 0.4241], ["N", 0.1667, 0.3333, 0.4241], ["N", 0.3333, 0.6667, 0.4241], ["N", 0.3333, 0.1667, 0.4241], ["N", 0.5, 0.5, 0.4241], ["N", 0.6667, 0.8333, 0.4241], ["N", 0.5, 0.0, 0.4241], ["N", 0.6667, 0.3333, 0.4241], ["N", 0.8333, 0.6667, 0.4241], ["N", 0.8333, 0.1667, 0.4241], ["Ga", 0.0, 0.5, 0.3906], ["Ga", 0.1667, 0.8333, 0.3906], ["Ga", 0.0, 0.0, 0.3906], ["Ga", 0.1667, 0.3333, 0.3906], ["Ga", 0.3333, 0.6667, 0.3906], ["Ga", 0.3333, 0.1667, 0.3906], ["Ga", 0.5, 0.5, 0.3906], ["Ga", 0.6667, 0.8333, 0.3906], ["Ga", 0.5, 0.0, 0.3906], ["Ga", 0.6667, 0.3333, 0.3906], ["Ga", 0.8333, 0.6667, 0.3906], ["Ga", 0.8333, 0.1667, 0.3906], ["N", 0.1667, 0.6667, 0.3797], ["N", 0.3333, 1.0, 0.3797], ["N", 0.1667, 0.1667, 0.3797], ["N", 0.3333, 0.5, 0.3797], ["N", 0.5, 0.8333, 0.3797], ["N", 0.5, 0.3333, 0.3797], ["N", 0.6667, 0.6667, 0.3797], ["N", 0.8333, 1.0, 0.3797], ["N", 0.6667, 0.1667, 0.3797], ["N", 0.8333, 0.5, 0.3797], ["N", 0.0, 0.8333, 0.3797], ["N", 1.0, 0.3333, 0.3797], ["Ga", 0.1667, 0.6667, 0.3463], ["Ga", 0.3333, 1.0, 0.3463], ["Ga", 0.1667, 0.1667, 0.3463], ["Ga", 0.3333, 0.5, 0.3463], ["Ga", 0.5, 0.8333, 0.3463], ["Ga", 0.5, 0.3333, 0.3463], ["Ga", 0.6667, 0.6667, 0.3463], ["Ga", 0.8333, 1.0, 0.3463], ["Ga", 0.6667, 0.1667, 0.3463], ["Ga", 0.8333, 0.5, 0.3463], ["Ga", 0.0, 0.8333, 0.3463], ["Ga", 1.0, 0.3333, 0.3463], ["N", 0.0, 0.5, 0.3353], ["N", 0.1667, 0.8333, 0.3353], ["N", 0.0, 0.0, 0.3353], ["N", 0.1667, 0.3333, 0.3353], ["N", 0.3333, 0.6667, 0.3353], ["N", 0.3333, 0.1667, 0.3353], ["N", 0.5, 0.5, 0.3353], ["N", 0.6667, 0.8333, 0.3353], ["N", 0.5, 0.0, 0.3353], ["N", 0.6667, 0.3333, 0.3353], ["N", 0.8333, 0.6667, 0.3353], ["N", 0.8333, 0.1667, 0.3353], ["Ga", 0.0, 0.5, 0.3019], ["Ga", 0.1667, 0.8333, 0.3019], ["Ga", 0.0, 0.0, 0.3019], ["Ga", 0.1667, 0.3333, 0.3019], ["Ga", 0.3333, 0.6667, 0.3019], ["Ga", 0.3333, 0.1667, 0.3019], ["Ga", 0.5, 0.5, 0.3019], ["Ga", 0.6667, 0.8333, 0.3019], ["Ga", 0.5, 0.0, 0.3019], ["Ga", 0.6667, 0.3333, 0.3019], ["Ga", 0.8333, 0.6667, 0.3019], ["Ga", 0.8333, 0.1667, 0.3019], ["N", 0.1667, 0.6667, 0.2909], ["N", 0.3333, 1.0, 0.2909], ["N", 0.1667, 0.1667, 0.2909], ["N", 0.3333, 0.5, 0.2909], ["N", 0.5, 0.8333, 0.2909], ["N", 0.5, 0.3333, 0.2909], ["N", 0.6667, 0.6667, 0.2909], ["N", 0.8333, 1.0, 0.2909], ["N", 0.6667, 0.1667, 0.2909], ["N", 0.8333, 0.5, 0.2909], ["N", 0.0, 0.8333, 0.2909], ["N", 1.0, 0.3333, 0.2909], ["H", 0.3333, 1.0, 0.2735], ["H", 0.1667, 0.1667, 0.2735], ["H", 0.3333, 0.5, 0.2735], ["H", 0.5, 0.8333, 0.2735], ["H", 0.6667, 0.6667, 0.2735], ["H", 0.6667, 0.1667, 0.2735], ["H", 0.8333, 0.5, 0.2735], ["H", 0.0, 0.8333, 0.2735], ["H", 1.0, 0.3333, 0.2735], ["Ga", 0.9981, 0.4936, 0.0055], ["Ga", 0.1636, 0.8318, 0.9978], ["Ga", 0.0035, 0.006, 0.9994], ["Ga", 0.1668, 0.3396, 0.9991], ["Ga", 0.3342, 0.6637, 0.0059], ["Ga", 0.3367, 0.1684, 0.9987], ["Ga", 0.5019, 0.5014, 0.9978], ["Ga", 0.6686, 0.831, 0.9992], ["Ga", 0.4915, 0.991, 0.9981], ["Ga", 0.6658, 0.333, 0.9988], ["Ga", 0.8325, 0.6636, 0.9997], ["Ga", 0.8301, 0.1614, 0.0003], ["N", 0.1653, 0.665, 0.0108], ["N", 0.3296, 0.9947, 0.0101], ["N", 0.1705, 0.1733, 0.0102], ["N", 0.335, 0.4987, 0.0116], ["N", 0.5004, 0.832, 0.0109], ["N", 0.5027, 0.336, 0.0105], ["N", 0.6664, 0.6643, 0.0109], ["N", 0.8337, 0.9983, 0.0112], ["N", 0.66, 0.1608, 0.0099], ["N", 0.8329, 0.4967, 0.0114], ["N", 0.0013, 0.8349, 0.0102], ["N", 0.9963, 0.3276, 0.0121], ["Ga", 0.1664, 0.6685, 0.0453], ["Ga", 0.3332, 0.9998, 0.0435], ["Ga", 0.1675, 0.1673, 0.0436], ["Ga", 0.3342, 0.4975, 0.0448], ["Ga", 0.5029, 0.836, 0.0446], ["Ga", 0.5002, 0.3338, 0.0436], ["Ga", 0.666, 0.666, 0.0438], ["Ga", 0.8338, 0.9995, 0.0441], ["Ga", 0.6652, 0.166, 0.0435], ["Ga", 0.8308, 0.4994, 0.0448], ["Ga", 0.0003, 0.8342, 0.0436], ["Ga", 0.9995, 0.3305, 0.0452], ["N", 0.0, 0.5, 0.0553], ["N", 0.1667, 0.8333, 0.0553], ["N", 0.0, 0.0, 0.0553], ["N", 0.1667, 0.3333, 0.0553], ["N", 0.3333, 0.6667, 0.0553], ["N", 0.3333, 0.1667, 0.0553], ["N", 0.5, 0.5, 0.0553], ["N", 0.6667, 0.8333, 0.0553], ["N", 0.5, 0.0, 0.0553], ["N", 0.6667, 0.3333, 0.0553], ["N", 0.8333, 0.6667, 0.0553], ["N", 0.8333, 0.1667, 0.0553], ["Ga", 0.0, 0.5, 0.0887], ["Ga", 0.1667, 0.8333, 0.0887], ["Ga", 0.0, 0.0, 0.0887], ["Ga", 0.1667, 0.3333, 0.0887], ["Ga", 0.3333, 0.6667, 0.0887], ["Ga", 0.3333, 0.1667, 0.0887], ["Ga", 0.5, 0.5, 0.0887], ["Ga", 0.6667, 0.8333, 0.0887], ["Ga", 0.5, 0.0, 0.0887], ["Ga", 0.6667, 0.3333, 0.0887], ["Ga", 0.8333, 0.6667, 0.0887], ["Ga", 0.8333, 0.1667, 0.0887], ["N", 0.1667, 0.6667, 0.0997], ["N", 0.3333, 1.0, 0.0997], ["N", 0.1667, 0.1667, 0.0997], ["N", 0.3333, 0.5, 0.0997], ["N", 0.5, 0.8333, 0.0997], ["N", 0.5, 0.3333, 0.0997], ["N", 0.6667, 0.6667, 0.0997], ["N", 0.8333, 1.0, 0.0997], ["N", 0.6667, 0.1667, 0.0997], ["N", 0.8333, 0.5, 0.0997], ["N", 0.0, 0.8333, 0.0997], ["N", 1.0, 0.3333, 0.0997], ["Ga", 0.1667, 0.6667, 0.1331], ["Ga", 0.3333, 1.0, 0.1331], ["Ga", 0.1667, 0.1667, 0.1331], ["Ga", 0.3333, 0.5, 0.1331], ["Ga", 0.5, 0.8333, 0.1331], ["Ga", 0.5, 0.3333, 0.1331], ["Ga", 0.6667, 0.6667, 0.1331], ["Ga", 0.8333, 1.0, 0.1331], ["Ga", 0.6667, 0.1667, 0.1331], ["Ga", 0.8333, 0.5, 0.1331], ["Ga", 0.0, 0.8333, 0.1331], ["Ga", 1.0, 0.3333, 0.1331], ["N", 0.0, 0.5, 0.1441], ["N", 0.1667, 0.8333, 0.1441], ["N", 0.0, 0.0, 0.1441], ["N", 0.1667, 0.3333, 0.1441], ["N", 0.3333, 0.6667, 0.1441], ["N", 0.3333, 0.1667, 0.1441], ["N", 0.5, 0.5, 0.1441], ["N", 0.6667, 0.8333, 0.1441], ["N", 0.5, 0.0, 0.1441], ["N", 0.6667, 0.3333, 0.1441], ["N", 0.8333, 0.6667, 0.1441], ["N", 0.8333, 0.1667, 0.1441], ["Ga", 0.0, 0.5, 0.1775], ["Ga", 0.1667, 0.8333, 0.1775], ["Ga", 0.0, 0.0, 0.1775], ["Ga", 0.1667, 0.3333, 0.1775], ["Ga", 0.3333, 0.6667, 0.1775], ["Ga", 0.3333, 0.1667, 0.1775], ["Ga", 0.5, 0.5, 0.1775], ["Ga", 0.6667, 0.8333, 0.1775], ["Ga", 0.5, 0.0, 0.1775], ["Ga", 0.6667, 0.3333, 0.1775], ["Ga", 0.8333, 0.6667, 0.1775], ["Ga", 0.8333, 0.1667, 0.1775], ["N", 0.1667, 0.6667, 0.1884], ["N", 0.3333, 1.0, 0.1884], ["N", 0.1667, 0.1667, 0.1884], ["N", 0.3333, 0.5, 0.1884], ["N", 0.5, 0.8333, 0.1884], ["N", 0.5, 0.3333, 0.1884], ["N", 0.6667, 0.6667, 0.1884], ["N", 0.8333, 1.0, 0.1884], ["N", 0.6667, 0.1667, 0.1884], ["N", 0.8333, 0.5, 0.1884], ["N", 0.0, 0.8333, 0.1884], ["N", 1.0, 0.3333, 0.1884], ["H", 0.3333, 1.0, 0.2059], ["H", 0.1667, 0.1667, 0.2059], ["H", 0.3333, 0.5, 0.2059], ["H", 0.5, 0.8333, 0.2059], ["H", 0.6667, 0.6667, 0.2059], ["H", 0.6667, 0.1667, 0.2059], ["H", 0.8333, 0.5, 0.2059], ["H", 0.0, 0.8333, 0.2059], ["H", 1.0, 0.3333, 0.2059], ["O", 0.1455, 0.6827, 0.9195], ["Ca", 0.2732, 0.1421, 0.6656], ["Ca", 0.3302, 0.005, 0.5326], ["O", 0.985, 0.8333, 0.9255], ["O", 0.8048, 0.304, 0.5528], ["O", 0.9458, 0.3572, 0.7479], ["O", 0.83, 0.1682, 0.9691], ["O", 0.3306, 0.3481, 0.6515], ["Sc", 0.1568, 0.844, 0.626], ["O", 0.8414, 0.864, 0.5527], ["O", 0.6434, 0.095, 0.772], ["Sc", 0.5027, 0.8316, 0.5307], ["Ca", 0.085, 0.4356, 0.6035], ["O", 0.1055, 0.9572, 0.6843], ["Ca", 0.5207, 0.4612, 0.6308], ["O", 0.396, 0.7118, 0.9293], ["O", 0.709, 0.4623, 0.6189], ["Ca", 0.2371, 0.7236, 0.5824], ["O", 0.9696, 0.7557, 0.6446], ["Ca", 0.6651, 0.0344, 0.7337], ["Ca", 0.4992, 0.3318, 0.5349], ["O", 0.1144, 0.6671, 0.7032], ["O", 0.2752, 0.0394, 0.8741], ["Ca", 0.5148, 0.9836, 0.577], ["O", 0.0807, 0.3458, 0.7038], ["Ca", 0.8472, 0.8252, 0.953], ["O", 0.1624, 0.8023, 0.9666], ["Ca", 0.8886, 0.1249, 0.688], ["Ca", 0.486, 0.9736, 0.7964], ["Ca", 0.1846, 0.0325, 0.9456], ["O", 0.8473, 0.9063, 0.6237], ["Ca", 0.3077, 0.0965, 0.5864], ["Ca", 0.8204, 0.4886, 0.5266], ["O", 0.3579, 0.6099, 0.6772], ["O", 0.8811, 0.0301, 0.7245], ["Ca", 0.8467, 0.3293, 0.7806], ["Ca", 0.8604, 0.1254, 0.629], ["Sc", 0.661, 0.1554, 0.9561], ["O", 0.4796, 0.6659, 0.5494], ["O", 0.3068, 0.5975, 0.6033], ["Sc", 0.6689, 0.163, 0.529], ["Ca", 0.1224, 0.8441, 0.8975], ["O", 0.1656, 0.8382, 0.5109], ["O", 0.1536, 0.0092, 0.5588], ["O", 0.001, 0.5016, 0.5098], ["Sc", 0.9641, 0.9315, 0.6543], ["O", 0.4914, 0.1579, 0.5608], ["O", 0.04, 0.7037, 0.5998], ["Ca", 0.9733, 0.0006, 0.5798], ["O", 0.7024, 0.5049, 0.5587], ["Sc", 0.3203, 0.9147, 0.8559], ["O", 0.403, 0.3156, 0.6013], ["Ca", 0.8975, 0.5126, 0.5767], ["O", 0.2585, 0.8192, 0.6527], ["O", 0.744, 0.1909, 0.7056], ["Ca", 0.3177, 0.4893, 0.9449], ["Ca", 0.9306, 0.4277, 0.7127], ["O", 0.6723, 0.8304, 0.9686], ["O", 0.8129, 0.4356, 0.6771], ["Ca", 0.003, 0.8523, 0.5308], ["O", 0.0252, 0.1472, 0.6557], ["O", 0.9668, 0.4842, 0.8059], ["O", 0.6991, 0.0167, 0.5982], ["Ca", 0.0292, 0.6325, 0.668], ["O", 0.0145, 0.2059, 0.5995], ["Ca", 0.6771, 0.6708, 0.5371], ["O", 0.3539, 0.164, 0.9684], ["Ca", 0.1075, 0.6534, 0.8265], ["O", 0.6649, 0.0081, 0.549], ["O", 0.5133, 0.5042, 0.5108], ["O", 0.33, 0.1735, 0.5119], ["O", 0.8405, 0.6495, 0.9694], ["O", 0.8107, 0.886, 0.6784], ["Sc", 0.648, 0.835, 0.6154], ["O", 0.9628, 0.1544, 0.5539], ["Ca", 0.5073, 0.3419, 0.9476], ["O", 0.1778, 0.3583, 0.5112], ["O", 0.4536, 0.1119, 0.6737], ["Ca", 0.1775, 0.6707, 0.5282], ["Ca", 0.3022, 0.7006, 0.8932], ["Ca", 0.1941, 0.2346, 0.6221], ["Ca", 0.5691, 0.8028, 0.6798], ["Ca", 0.2926, 0.8945, 0.6906], ["O", 0.3376, 0.3741, 0.5509], ["O", 0.0875, 0.5382, 0.5608], ["O", 0.2128, 0.2628, 0.9275], ["O", 0.3126, 0.9691, 0.9225], ["O", 0.3535, 0.8391, 0.5515], ["O", 0.4702, 0.855, 0.7107], ["Ca", 0.5095, 0.0931, 0.9012], ["Ca", 0.166, 0.1824, 0.5341], ["O", 0.5043, 0.9986, 0.5114], ["O", 0.6678, 0.8416, 0.5118], ["O", 0.1644, 0.7274, 0.8644], ["O", 0.1707, 0.0288, 0.6294], ["O", 0.3517, 0.6743, 0.5098], ["Ca", 0.309, 0.2209, 0.8969], ["Ca", 0.0055, 0.3477, 0.5335], ["Sc", 0.2967, 0.819, 0.9416], ["O", 0.0125, 0.0249, 0.9681], ["O", 0.9906, 0.0152, 0.511], ["O", 0.6766, 0.3318, 0.9674], ["Ca", 0.1747, 0.3898, 0.6686], ["Ca", 0.6104, 0.3432, 0.5867], ["Ca", 0.3188, 0.6587, 0.6409], ["O", 0.4775, 0.4979, 0.9673], ["O", 0.5069, 0.2883, 0.9108], ["Ca", 0.4846, 0.0069, 0.6401], ["O", 0.1494, 0.3937, 0.9703], ["O", 0.848, 0.3273, 0.5999], ["O", 0.4928, 0.9664, 0.9662], ["Ca", 0.9732, 0.6417, 0.9429], ["O", 0.835, 0.674, 0.5114], ["O", 0.8269, 0.1669, 0.5111], ["Ca", 0.9289, 0.8788, 0.7077], ["Ca", 0.2842, 0.6264, 0.7105], ["Ca", 0.4274, 0.5253, 0.5811], ["O", 0.0753, 0.4785, 0.6426], ["Sc", 0.359, 0.5082, 0.5263], ["Ca", 0.8325, 0.6895, 0.6135], ["Sc", 0.6628, 0.2349, 0.6797], ["O", 0.4497, 0.9035, 0.877], ["Sc", 0.8374, 0.1823, 0.577], ["O", 0.6502, 0.3098, 0.5104], ["O", 0.5461, 0.8421, 0.6424], ["Ca", 0.5977, 0.8808, 0.9392], ["Ca", 0.0357, 0.2389, 0.7367], ["Ca", 0.8346, 0.3946, 0.6372], ["Sc", 0.8292, 0.0011, 0.5308], ["O", 0.6058, 0.6488, 0.6072], ["Ca", 0.0182, 0.2067, 0.9493], ["O", 0.6688, 0.0953, 0.9255], ["O", 0.3183, 0.8724, 0.8209], ["O", 0.3494, 0.9359, 0.6055], ["O", 0.7199, 0.1695, 0.6524]]}, "definitions": "The barrier for holes is the channel's valence edge less the insulator's, and that for electrons is the insulator's conduction edge less the channel's. By our own rule, the glass's valence edge passes over one filled level for every 20 anions, which in oxides usually puts it 0.2 to 0.7 eV under the highest, and with nitrogen can put it further. Its conduction edge passes over up to as many empty levels that are spread over fewer than ten atoms.", "run_times": ["r²SCAN and HSE06 on the channel's crystal (4 atoms): 11 s on 16 vCPUs (Intel Xeon).", "melt, quench and vibrations of the glass with PET-MAD, 6 runs (105 atoms): 1,685 to 2,593 s each on 4 vCPUs (AMD EPYC).", "r²SCAN relaxation of the glass in the DFT code, 6 runs (105 atoms): 153 to 380 s each on 16 vCPUs (AMD EPYC, Intel Xeon).", "levels of the glass in the DFT code, once with HSE06 and twice with dielectric-dependent PBE0, 6 runs (105 atoms): 327 to 569 s each on 16 vCPUs (AMD EPYC, Intel Xeon).", "melt and quench of the insulator on the channel with PET-MAD, 10 runs (303 atoms): 678 to 3,423 s each on 16 vCPUs (AMD EPYC, Intel Xeon).", "r²SCAN relaxation of the stack in the DFT code, 10 runs (393 atoms): 610 to 967 s each on 16 vCPUs (AMD EPYC, Intel Xeon)."]}